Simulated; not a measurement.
{"formula": "Ta6WRh", "space_group": "I4/mmm", "property": "electric field gradients and quadrupole couplings", "method": {"name": "r²SCAN", "program": "dft", "known_error": "In our tests on 74 crystals, 83 quadrupole couplings of various elements lay typically 10% from the measured ones, and within 25% four times in five, though small ones can be far off."}, "notes": ["The gradients are for atoms at rest. Vzz is the tensor's principal value of largest size. A coupling is the size of eQVzz/h, for the isotope's tabulated quadrupole moment Q (Stone, IAEA, INDC(NDS)-0833, 2021). A site's number counts its element's sites in the structure's order.", "Spin–orbit coupling is left out, which can move the gradients at and beside Ta and W. In our tests it moved some heavy elements' by next to nothing, and Bi's in Bi₂Se₃ by over half.", "We haven't compared a gradient at W with measurement, so the known error doesn't cover it."], "caution": "Some of these results are doubtful; see the notes after them.", "values": {"sites": {"Ta1": {"Vzz_1e21_V_per_m2": 16.5, "asymmetry": 0.0, "Vzz_axis": "along c", "isotope": "181Ta", "quadrupole_coupling_size_MHz": 1263, "highest_NQR_line_MHz": 271}, "Ta2": {"Vzz_1e21_V_per_m2": -4.39, "asymmetry": 0.48, "Vzz_axis": "at right angles to c", "isotope": "181Ta", "quadrupole_coupling_size_MHz": 337, "highest_NQR_line_MHz": 70.4}, "W": {"Vzz_1e21_V_per_m2": -32.8, "asymmetry": 0.0}, "Rh": {"Vzz_1e21_V_per_m2": 2.05, "asymmetry": 0.0}}}, "structure": {"cell": {"a": 4.558, "c": 13.188}, "sites": [["Ta", "4e", 0, 0, 0.2476], ["Ta", "8g", 0, 0.5, 0.1216], ["W", "2a", 0, 0, 0], ["Rh", "2b", 0, 0, 0.5]], "relaxed_in": "r²SCAN", "starting_structure": "a calculated one from the Alexandria database"}, "ground_state": {"method": "r²SCAN", "program": "dft", "energy_above_hull_meV_per_atom": 15, "magnetic_order": "none"}, "notes_on_the_results": {"notes": ["By Löwdin's projections, Ta1's d orbitals hold 4.16 electrons, and dxy + dx²−y² − (dxz + dyz)/2 − dz² is −0.01, with z along the axis of Vzz; Ta2's d orbitals hold 4.03 electrons, and dxy + dx²−y² − (dxz + dyz)/2 − dz² is −0.10, with z along the axis of Vzz. These counts move charge from anions to cations, so they compare only between sites with like neighbours, and to about 0.03 electron. A positive imbalance makes Vzz more positive, but uneven p orbitals, which aren't counted, often outweigh it.", "At W and Rh, a coarser mesh of k-points may change the gradient by up to a quarter, or by 0.04 × 10²¹ V/m² where it is small."]}, "run_times": {"this_property": ["r²SCAN single point with electric field gradients (8 atoms, 3,087 k-points): 12 s on 16 vCPUs (AMD EPYC).", "r²SCAN single point with electric field gradients (8 atoms, 1,600 k-points): 19 s on 4 vCPUs (AMD EPYC).", "r²SCAN single point (8 atoms, 800 k-points): 18 s on 4 vCPUs (AMD EPYC).", "Together these used 5.7 vCPU-minutes."]}}